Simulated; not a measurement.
{"material": "amorphous Al₅₉Si₄₁ oxynitride with 12% N", "family": "amorphous high-κ oxides", "design": {"base": "Al", "second": "Si", "second_percent": 41, "third": null, "third_percent": 0, "fourth": null, "fourth_percent": 0, "nitrogen": 12}, "nominal_atomic_percent": {"Al": 22.62, "N": 7.4, "O": 54.26, "Si": 15.72}, "method": "One cell of this glass, which learned potentials quenched from the melt and DFT then relaxed. One cell's values scatter about the glass's. Springs kept the hot anions from pairing. So fast a quench leaves more disorder than a real glass has, and the composition may really crystallise or unmix. VASP then calculated the cells in r²SCAN+rVV10 at one k-point, without spin. A cell counts as relaxed if no force is over 0.15 eV/Å. A learned potential proposes how the ions follow a strain or a field, and directions in which it slides are pinned. That can leave one cell's modulus a fifth too high. The moduli are Voigt's averages, an upper bound. Neighbours are counted within 1.32 times the cation's usual distance to its three nearest anions, and their means are over the cations. The mean bond length averages each kind of bond's median. The formation energy is from the elements' crystals and molecules, whose runs had their own cutoff and k-meshes, with no correction. The electrons' responses are plain r²SCAN's. The spectrum is of independent electrons on a finer mesh, with the empty bands raised by HSE06's shift. Tauc's line is fitted where α is 30,000 to 200,000 per cm, and no gap is given where it ends well below the cells' lowest transitions. The index is at 633 nm, from ε∞ in a finite field, with that spectrum's dispersion.", "check_against_measurements": {"summary": "Against measurements on dense films and bulk glasses of oxides and oxynitrides, this method's mean error, and its root-mean-square error in a change, were: density 1% low and 5% (45 cases); Young's modulus 18% low and 21% (29 cases); index 1% high and 3% (34 cases); dielectric constant κ 3% low and 37% (76 cases); Tauc gap 13% low and 23% (31 cases, and 1 with no value). Over amorphous materials of all sorts, they were 1% high and 2% for 50 bond lengths, and 1% high and 13% for 53 coordination numbers. No formation energy or thermal conductivity was compared.", "properties": {"density": {"bar": "met", "least_change_taken_as_resolved": "12%"}, "Young's modulus": {"bar": "missed, with an error in a change of 21% (23% among films), against a bar of 11% and 64% for predicting no change", "least_change_taken_as_resolved": "26%"}, "refractive index": {"bar": "missed, with an error in a change of 4.1% among films, against a bar of 3.5% and 19% for predicting no change", "least_change_taken_as_resolved": "7%"}, "dielectric constant κ": {"bar": "missed, with an error in a change of 37% (45% among films), against a bar of 15% and 90% for predicting no change", "least_change_taken_as_resolved": "57%"}, "Tauc gap": {"bar": "missed, with an error in a change of 23%, against a bar of 9% and 39% for predicting no change", "least_change_taken_as_resolved": "26%"}, "mean bond length": {"bar": "missed, with an error in a change of 2.7% among films, against a bar of 2% and 22% for predicting no change", "least_change_taken_as_resolved": "4%"}, "mean coordination number": {"bar": "missed, with an error in a change of 13% (15% among films), against a bar of 10% and 69% for predicting no change", "least_change_taken_as_resolved": "17%"}}}, "atoms_in_the_cell": {"Al": 23, "N": 7, "O": 56, "Si": 16}, "density_g_per_cm3": 2.824, "mean_coordination": 4.333, "mean_bond_length_angstrom": 1.757, "formation_energy_ev_per_atom": -2.841, "static_dielectric_constant": 6.795, "refractive_index": 1.641, "tauc_gap_ev": 5.801, "electronic_dielectric_constant": 2.652, "hse06_gap_between_levels_at_gamma_ev": 5.122, "failures": ["It gave no elastic constants. They came out unstable, which this method's noise can cause."], "structure_from_the_learned_potential": {"cubic_cell_side_angstrom": 10.702, "positions_angstrom": {"Al": [[6.409, 6.687, 5.92], [10.676, 10.119, 4.418], [6.585, 4.836, 3.213], [7.605, 6.737, 8.319], [7.072, 2.649, 5.134], [8.795, 8.794, 6.159], [4.315, 4.009, 5.249], [9.512, 9.538, 9.348], [3.86, 6.405, 4.186], [5.265, 8.523, 3.227], [9.635, 4.648, 6.057], [2.844, 6.551, 7.008], [1.298, 10.687, 0.372], [9.321, 1.886, 0.048], [8.024, 9.326, 3.502], [1.13, 5.816, 2.31], [4.818, 6.754, 8.801], [10.17, 2.187, 5.606], [10.594, 6.419, 8.18], [6.427, 5.674, 0.386], [9.288, 6.983, 10.492], [0.969, 2.626, 2.01], [0.634, 7.179, 5.068]], "N": [[9.217, 5.28, 7.705], [10.001, 5.895, 4.821], [9.756, 3.488, 9.935], [3.171, 0.428, 0.379], [4.614, 5.799, 10.502], [6.042, 5.845, 7.591], [7.941, 5.759, 9.979]], "O": [[6.35, 4.251, 1.432], [4.527, 3.746, 8.392], [8.826, 0.713, 9.474], [4.12, 9.63, 3.848], [3.653, 5.559, 5.817], [1.192, 9.397, 1.537], [0.391, 9.984, 9.782], [1.075, 6.713, 6.9], [9.74, 9.485, 2.951], [8.693, 3.221, 5.513], [8.312, 8.819, 10.572], [3.063, 9.923, 6.303], [9.784, 0.776, 4.77], [1.905, 5.127, 3.797], [4.88, 4.877, 3.782], [4.196, 7.206, 2.461], [7.748, 9.918, 5.223], [6.122, 1.192, 4.952], [2.26, 6.288, 1.099], [2.549, 7.705, 4.966], [10.039, 1.735, 7.309], [3.687, 8.338, 0.033], [3.199, 5.82, 8.563], [5.642, 9.85, 6.761], [6.434, 7.35, 0.998], [7.256, 3.559, 8.522], [7.683, 7.619, 6.772], [0.56, 2.791, 3.697], [2.656, 2.428, 2.039], [4.003, 10.111, 8.799], [8.253, 7.793, 4.275], [7.949, 2.049, 1.126], [5.356, 7.405, 4.691], [1.627, 10.187, 4.169], [0.129, 5.928, 9.89], [5.816, 3.525, 6.157], [8.053, 5.695, 2.634], [0.197, 1.456, 0.901], [9.063, 9.896, 7.597], [10.074, 7.322, 1.269], [6.94, 3.075, 3.411], [0.524, 3.701, 5.925], [2.934, 3.024, 5.065], [4.024, 3.169, 10.671], [0.749, 7.388, 3.211], [5.286, 1.779, 1.671], [7.278, 5.485, 4.906], [7.43, 1.1, 7.09], [6.607, 9.398, 2.634], [4.04, 7.855, 7.51], [1.91, 4.024, 9.753], [10.448, 8.713, 5.519], [0.534, 4.325, 1.361], [6.309, 7.868, 9.181], [9.549, 7.727, 8.809], [5.741, 9.88, 0.065]], "Si": [[3.776, 1.943, 0.99], [4.133, 9.918, 10.413], [8.864, 0.83, 7.832], [6.636, 2.637, 1.802], [6.638, 0.142, 6.004], [2.862, 9.404, 4.767], [8.567, 6.233, 4.061], [3.582, 4.405, 9.647], [6.689, 8.567, 10.662], [0.098, 8.46, 2.136], [1.56, 3.703, 4.607], [3.705, 6.914, 0.867], [0.465, 4.379, 10.358], [5.928, 4.149, 7.731], [4.184, 9.488, 7.355], [8.599, 4.397, 9.061]]}}, "structure_relaxed_by_dft": {"cubic_cell_side_angstrom": 10.667, "positions_angstrom": {"Al": [[6.382, 6.651, 5.904], [10.634, 10.095, 4.391], [6.565, 4.807, 3.211], [7.601, 6.718, 8.29], [7.069, 2.62, 5.137], [8.752, 8.762, 6.116], [4.312, 3.977, 5.239], [9.476, 9.513, 9.299], [3.837, 6.368, 4.167], [5.258, 8.481, 3.209], [9.608, 4.644, 6.031], [2.834, 6.531, 6.982], [1.295, 10.662, 0.352], [9.286, 1.866, 0.048], [7.999, 9.313, 3.474], [1.118, 5.803, 2.305], [4.807, 6.737, 8.775], [10.167, 2.193, 5.532], [10.56, 6.398, 8.157], [6.41, 5.66, 0.411], [9.251, 6.961, 10.473], [0.941, 2.608, 2.036], [0.639, 7.165, 5.052]], "N": [[9.17, 5.273, 7.68], [9.984, 5.873, 4.776], [9.728, 3.464, 9.902], [3.152, 0.439, 0.395], [4.601, 5.776, 10.474], [6.029, 5.817, 7.578], [7.912, 5.735, 9.959]], "O": [[6.325, 4.218, 1.427], [4.511, 3.711, 8.378], [8.794, 0.717, 9.418], [4.12, 9.593, 3.835], [3.645, 5.525, 5.806], [1.201, 9.357, 1.495], [0.397, 9.964, 9.719], [1.066, 6.687, 6.876], [9.714, 9.456, 2.921], [8.683, 3.219, 5.49], [8.295, 8.796, 10.55], [3.036, 9.912, 6.282], [9.714, 0.778, 4.718], [1.922, 5.118, 3.784], [4.863, 4.846, 3.77], [4.172, 7.171, 2.456], [7.701, 9.886, 5.189], [6.062, 1.197, 4.922], [2.235, 6.272, 1.08], [2.548, 7.679, 4.971], [10.04, 1.718, 7.24], [3.686, 8.318, 0.03], [3.189, 5.793, 8.537], [5.621, 9.822, 6.758], [6.399, 7.338, 1.006], [7.236, 3.529, 8.51], [7.654, 7.588, 6.741], [0.541, 2.779, 3.737], [2.63, 2.43, 2.072], [3.959, 10.095, 8.775], [8.235, 7.78, 4.245], [7.922, 2.014, 1.129], [5.339, 7.367, 4.672], [1.617, 10.151, 4.129], [0.124, 5.902, 9.861], [5.811, 3.509, 6.145], [8.013, 5.682, 2.602], [0.189, 1.441, 0.912], [9.015, 9.861, 7.552], [10.048, 7.266, 1.286], [6.939, 3.055, 3.41], [0.543, 3.724, 5.935], [2.931, 2.993, 5.064], [4.01, 3.172, 0.009], [0.779, 7.38, 3.205], [5.258, 1.756, 1.698], [7.265, 5.466, 4.885], [7.417, 1.13, 7.019], [6.586, 9.378, 2.598], [4.019, 7.833, 7.494], [1.904, 3.995, 9.726], [10.409, 8.693, 5.494], [0.522, 4.301, 1.377], [6.294, 7.845, 9.155], [9.504, 7.699, 8.783], [5.728, 9.878, 0.048]], "Si": [[3.752, 1.94, 1.021], [4.114, 9.904, 10.385], [8.849, 0.836, 7.772], [6.612, 2.612, 1.812], [6.592, 0.145, 5.966], [2.853, 9.378, 4.746], [8.548, 6.219, 4.028], [3.569, 4.386, 9.626], [6.666, 8.557, 10.637], [0.113, 8.43, 2.122], [1.573, 3.709, 4.621], [3.688, 6.889, 0.857], [0.463, 4.354, 10.335], [5.912, 4.122, 7.718], [4.153, 9.468, 7.336], [8.573, 4.378, 9.037]]}}, "run_times": ["melt and quench on the learned potential PET-MAD-S 1.6 (with VASP's single points, to correct its pressure), 6 runs (99 to 102 atoms): 2,600 to 6,880 s each on 4 vCPUs (AMD EPYC, Intel Xeon).", "r²SCAN+rVV10 relaxation in VASP, 6 runs (99 to 102 atoms): 259 to 756 s each on 16 vCPUs (AMD EPYC).", "r²SCAN response to a field in VASP, 4 runs (99 to 102 atoms): 420 to 852 s each on 16 vCPUs (AMD EPYC, Intel Xeon).", "r²SCAN+rVV10 force constants in VASP, 4 runs (99 to 102 atoms): 314 to 1,245 s each on 16 vCPUs (AMD EPYC, Intel Xeon).", "r²SCAN+rVV10 elastic constants in VASP, with no result: 636 s on 16 vCPUs (Intel Xeon).", "HSE06 levels in VASP, 4 runs (99 to 102 atoms): 82 to 115 s each on 16 vCPUs (AMD EPYC, Intel Xeon).", "r²SCAN optical spectrum in VASP, 4 runs (99 to 102 atoms): 311 to 690 s each on 16 vCPUs (AMD EPYC, Intel Xeon).", "r²SCAN+rVV10 elastic constants in VASP, 5 runs (99 to 102 atoms): 588 to 820 s each on 16 vCPUs (AMD EPYC, Intel Xeon)."]}